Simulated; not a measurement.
{"formula": "Tl2NiPd3Se6", "space_group": "P-3m1", "property": "refractive index and optical absorption", "method": {"name": "r²SCAN with spin–orbit coupling, by independent particles, with the shift that would give HSE06's gap without the coupling, and without excitons, local fields or phonons", "program": "dft", "known_error": "In our tests it missed 15 measured gaps of compounds of Tl, Pb or Bi by 0.4 eV on average, mostly too low, and eight refractive indices were 4% too high."}, "notes": ["Each transition is smeared by 0.1 eV, which limits how well an onset is placed.", "The onsets share the error of HSE06's gap. In our tests on eight compounds of Cr, Fe, Co or Ni without moments, HSE06's gap was always wider than the measured one, by 0.5 to 2.3 eV, about as much as it lay above plain r²SCAN's."], "caution": "The crystal's structure or ground state is in some doubt; see the notes after the results.", "values": {"refractive_index_at_long_wavelengths": 4.94, "electronic_permittivity": 24.4, "refractive_index_at_589_nm": 3.95, "refractive_index_at_589_nm_by_polarisation": {"across c": 4.04, "along c": 3.8}, "birefringence_at_long_wavelengths": 0.195, "birefringence_at_589_nm": 0.245, "abbe_number": null, "onset_of_direct_absorption_at_1_per_μm_eV": 0.5, "onset_above_band_gap_eV": 0.02, "onset_of_direct_absorption_at_10_per_μm_eV": 0.99, "direct_absorption_at_589_nm_per_μm": 59, "efficiency_of_an_ideal_solar_cell_0.5_μm_thick_by_direct_absorption_percent": 13.7}, "structure": {"cell": {"a": 7.26, "c": 5.997}, "sites": [["Tl", "2d", "1/3", "2/3", 0.3616], ["Ni", "1a", 0, 0, 0], ["Pd", "3e", 0.5, 0, 0], ["Se", "6i", 0.1626, 0.8374, 0.7882]], "relaxed_in": "r²SCAN", "starting_structure": "a calculated one from the Open Quantum Materials Database"}, "ground_state": {"method": "r²SCAN", "program": "dft", "energy_above_hull_meV_per_atom": 0, "magnetic_order": "none"}, "notes_on_the_results": {"notes": ["Every transition is moved up by 0.24 eV, which without the coupling would make the least direct gap 0.55 eV, as in HSE06. The coupling narrows r²SCAN's least direct gap by 0.05 eV, to 0.26 eV, which the shift makes 0.50 eV. It narrows r²SCAN's band gap by 0.05 eV, and the same change turns the 0.53 eV in HSE06 into 0.48 eV.", "Up to 8 eV, the mean ε₂, smoothed by 0.1 eV, has a peak of 25 at 1.3 eV.", "Light of 589 nm lies above the direct gap, so the index there is the real part of a complex one, which we haven't tested and which can change fast with the wavelength. The mean index doesn't rise from 656 nm to 486, where it is 4.07 and 2.95, so it has no Abbe number.", "Sunlight (AM1.5G) offers 66.8 mA/cm² above the band gap of 0.48 eV, of which a film 500 nm thick on a mirror, with no reflection at its front, absorbs 66.5. With only the radiative loss of a perfect absorber with that gap, a film's efficiency would be 13.7%.", "Without the coupling, by the same functional and shift, absorption would reach 1 per μm at 0.55 eV, which is 0.02 eV above its band gap of 0.53 eV; at 589 nm the absorption would be 56 per μm and the index 3.98; a film's efficiency would be 16.0%.", "The remaining notes are on the crystal's structure and ground state.", "Without spin–orbit coupling, a narrow gap in r²SCAN of a compound of Sb, Te, Hg or Tl can be too wide as well as too narrow."]}, "run_times": {"this_property": ["r²SCAN single point, 2 runs (12 atoms): 17 s (48 k-points) and 27 s (175 k-points) on 4 vCPUs (Intel Xeon).", "r²SCAN single point with band energies, 3 runs (12 atoms, 150 k-points): from 15 s (bands at 48 k-points) to 21 s (bands at 53 k-points) on 16 vCPUs (Intel Xeon), summing to 54 s.", "HSE06 single point with band energies, 3 runs (12 atoms, 80 k-points): from 88 s (bands at 7 k-points) to 4.1 min (bands at 21 k-points) on 16 vCPUs (Intel Xeon), summing to 8.3 min.", "HSE06 single point (12 atoms, 80 k-points): 52 s on 16 vCPUs (Intel Xeon).", "r²SCAN+SOC single point with band energies (12 atoms, 80 k-points, with a search for the band edges over many further k-points): 24 s on 16 vCPUs (Intel Xeon).", "r²SCAN+SOC ground state and band symmetries (12 atoms, 96 k-points): 95 s on 16 vCPUs (Intel Xeon).", "r²SCAN+SOC single point with independent-particle optics (12 atoms, 150 k-points, 4,050-point k-mesh for the optics, 338 bands): 18 min on 16 vCPUs (Intel Xeon).", "r²SCAN single point with independent-particle optics (12 atoms, 150 k-points, 4,050-point k-mesh for the optics, 169 bands): 2.9 min on 16 vCPUs (Intel Xeon).", "r²SCAN single point with independent-particle optics (12 atoms, 150 k-points, 169 bands, k·p interpolation between the k-points): 2.5 min on 4 vCPUs (Intel Xeon).", "Together these used 8.9 vCPU-hours."]}}